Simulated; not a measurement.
{"formula": "CaCoIr", "space_group": "Imma", "property": "a calculation that gave no result", "of": {"calculation": "magnetocrystalline anisotropy", "settings": {"functional": "r2SCAN", "self-consistent": false}}, "method": {"name": "magnetocrystalline anisotropy, for the crystal as relaxed in r²SCAN", "program": "dft"}, "notes": ["The remaining notes are on the crystal's structure and ground state.", "r²SCAN puts the magnetic metals Cr, Fe and Co too low in energy beside many of their compounds, so one that has been made can seem unstable, most of all where that element is among its competing phases.", "r²SCAN can give a metal moments that are too large, or that the real one lacks, and can choose the wrong order."], "structure": {"cell": {"a": 5.301, "b": 5.379, "c": 7.114}, "sites": [["Ca", "4e", 0, 0.25, 0.627], ["Co", "4c", 0.25, 0.25, 0.25], ["Ir", "4a", 0, 0, 0]], "relaxed_in": "r²SCAN", "starting_structure": "a calculated one from the Alexandria database"}, "ground_state": {"method": "r²SCAN", "program": "dft", "energy_above_hull_meV_per_atom": 37, "magnetic_order": "antiferromagnetic"}, "notes_on_the_results": {"notes": ["The anisotropy is not settled, since the spins' response to spin–orbit coupling comes out unstable. An unstable response may be the method's fault, or the calculated collinear order may be no minimum."]}, "run_times": {"this_calculation": ["r²SCAN single point with force-theorem magnetic anisotropy, stopped by an error, 3 runs (6 atoms, 7×7×7 k-mesh, spin-polarised): 27 to 46 s each on 16 vCPUs (AMD EPYC), summing to 1.8 min."]}}